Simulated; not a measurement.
{"formula": "Mn2Ni9Ir", "space_group": "P4/mmm", "property": "electric field gradients and quadrupole couplings", "method": {"name": "r²SCAN", "program": "our DFT code", "known_error": "In our tests on 74 crystals, none a known magnet or with a U, 83 quadrupole couplings lay typically 10% from the measured ones, but small ones can be far off, and in four salts with nearly degenerate d orbitals Fe's Mössbauer splittings were mostly 1.6 to 3 times too large."}, "notes": ["The gradients are for atoms at rest. Vzz is the tensor's principal value of largest size. A coupling is the size of eQVzz/h, for the isotope's tabulated quadrupole moment Q (Stone, IAEA, INDC(NDS)-0833, 2021). A site's number counts its element's sites in the structure's order. The gradients are calculated with harder PAW data than usual, which can change the gradients at elements other than Ir by about a tenth.", "Spin–orbit coupling is left out, which can move the gradients at and beside Ir. In our tests it moved some heavy elements' by next to nothing, and Bi's in Bi₂Se₃ by over half.", "The gradients are those of the magnetic state, whose order, uneven filling of the orbitals or slight distortion can give a site a gradient or an asymmetry that the structure's symmetry forbids. Where it makes a site's atoms differ, the largest is given. An NQR line leaves out the hyperfine field of that order, which would split it.", "The remaining notes are on the crystal's structure and ground state.", "The magnetic orders were compared without spin–orbit coupling, which is strong on Ir, and can change which is lowest.", "r²SCAN can give a metal moments that are too large, or that the real one lacks, and can choose the wrong order."], "caution": "Some of these results are doubtful; see the notes after them.", "values": {"sites": {"Mn": {"Vzz_1e21_V_per_m2": 0.08, "asymmetry": 0.0, "isotope": "55Mn", "quadrupole_coupling_size_MHz": 0.628, "highest_NQR_line_MHz": 0.188}, "Ni1": {"Vzz_1e21_V_per_m2": 2.38, "asymmetry": 0.0, "isotope": "61Ni", "quadrupole_coupling_size_MHz": 9.33, "highest_NQR_line_MHz": 4.67}, "Ni2": {"Vzz_1e21_V_per_m2": 1.77, "asymmetry": 0.18, "isotope": "61Ni", "quadrupole_coupling_size_MHz": 6.94, "highest_NQR_line_MHz": 3.49}, "Ni3": {"Vzz_1e21_V_per_m2": 1.8, "asymmetry": 0.0, "isotope": "61Ni", "quadrupole_coupling_size_MHz": 7.06, "highest_NQR_line_MHz": 3.53}, "Ni4": {"Vzz_1e21_V_per_m2": 1.88, "asymmetry": 0.05, "isotope": "61Ni", "quadrupole_coupling_size_MHz": 7.38, "highest_NQR_line_MHz": 3.69}}}, "structure": {"cell": {"a": 3.57, "c": 10.723}, "sites": [["Mn", "2g", 0, 0, 0.3373], ["Ni", "1c", 0.5, 0.5, 0], ["Ni", "2e", 0, 0.5, 0.5], ["Ni", "2h", 0.5, 0.5, 0.3334], ["Ni", "4i", 0, 0.5, 0.1675], ["Ir", "1a", 0, 0, 0]], "relaxed_in": "r²SCAN", "starting_structure": "a calculated one from the Alexandria database"}, "ground_state": {"method": "r²SCAN", "program": "our DFT code", "energy_above_hull_meV_per_atom": 17, "magnetic_order": "ferromagnetic"}, "notes_on_the_results": {"notes": ["At Ir, a coarser mesh of k-points changes the gradient by 13%.", "By Löwdin's projections, Ir's d orbitals hold 8.10 electrons, and dxy + dx²−y² − (dxz + dyz)/2 − dz² is +0.01, with z along the axis of Vzz. These counts move charge from anions to cations, so they compare only between sites with like neighbours, and to about 0.03 electron. A positive imbalance makes Vzz more positive, but uneven p orbitals, which aren't counted, often outweigh it.", "The gradient at Ni1, Ni2, Ni3, Ni4 and Ir is less sure than the known error says. In our repeats of gradients over 0.3 × 10²¹ V/m² that passed our other checks, our DFT code's and VASP's sizes differed by over a quarter at 17 of 48 sites of Ni and 12 of 44 of Ir, against 4% of all others.", "At Mn, Ni1, Ni2, Ni3 and Ni4, a coarser mesh of k-points may change the gradient by up to a quarter, or by 0.04 × 10²¹ V/m² where it is small."]}, "run_times": {"this_property": ["Our DFT code, r²SCAN single point with electric field gradients, 2 runs (12 atoms, spin-polarised, 800 eV cutoff): 1.9 min (600 k-points) and 3.5 min (1,296 k-points) on 16 vCPUs (Intel Xeon).", "Our DFT code, r²SCAN single point (12 atoms, 600 k-points, spin-polarised): 60 s on 16 vCPUs (Intel Xeon).", "Together these used 1.7 vCPU-hours."]}}